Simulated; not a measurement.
{"formula": "Na2ClF", "space_group": "P4/nmm", "property": "orbital make-up of the electronic states", "method": {"name": "r²SCAN, with Löwdin's projections of the states", "program": "our DFT code", "known_error": "In our tests on 61 crystals, our DFT code and VASP agreed within 0.05 eV on a centre and 1 point on a share nine times in ten, but another choice of orbitals often changes a share by 10 to 60% of itself, and typically moves a centre by 0.1 eV, or by 0.3 for an early metal's d and 0.7 for a metal's p."}, "notes": ["Our DFT code projects the states on free atoms' orbitals, made orthogonal by Löwdin's method, and our own script averages over energy, so counts and shares are approximate.", "A shell's centre is the mean energy of the middle 80% of its filled states, over all its element's atoms, and its marks are the means around their 10% and 90% points. Its count includes its share of the bonds, so a formally empty shell has one too.", "What a shell has below the lowest energy that is counted, as in the 2s bands of N, O and F, is left out, so its count can be short.", "Energies are from the valence-band top, and states are counted down to −12 eV. A shell may have gaps between its marks, so its centre is a mean and needn't be a level. Weight in a distant band can pull a mark far out, and the centre too.", "The shares of the highest filled and the lowest empty state are means over any states that are degenerate with them. Those within 0.3 eV can differ, since a flatter band nearby can outweigh that state.", "The remaining notes are on the crystal's structure and ground state.", "The gap of a halide in r²SCAN is typically 25 to 35% too narrow, by our tests."], "caution": "Some of these results are doubtful; see the notes after them.", "structure": {"origin_choice": 2, "cell": {"a": 4.159, "c": 8.354}, "sites": [["Na", "2a", 0.75, 0.25, 0], ["Na", "2c", 0.25, 0.25, 0.3475], ["Cl", "2c", 0.25, 0.25, 0.6754], ["F", "2c", 0.25, 0.25, 0.0855]], "relaxed_in": "r²SCAN", "starting_structure": "a calculated one from the Alexandria database"}, "values": {"filled_shells": {"Cl 3p": {"electrons_per_atom": 5.8, "centre_eV": -0.47, "lower_mark_eV": -1.2, "upper_mark_eV": -0.1}, "F 2p": {"electrons_per_atom": 5.8, "centre_eV": -1.8, "lower_mark_eV": -2.2, "upper_mark_eV": -1.3}}, "shares_within_0.3_eV_of_the_valence_band_top_percent": {"Cl 3p": 95, "F 2p": 4, "the rest": 1}, "shares_within_0.3_eV_of_the_conduction_band_bottom_percent": {"Cl 3p": 2, "the rest": 98}, "shares_of_the_highest_filled_state_percent": {"Cl 3p": 97, "F 2p": 2}, "shares_of_the_lowest_empty_state_percent": {"the rest": 100}}, "ground_state": {"method": "r²SCAN", "program": "our DFT code", "energy_above_hull_meV_per_atom": 51, "magnetic_order": "none"}, "notes_on_the_results": {"notes": ["The rest of the states lies in shells that aren't named, such as most elements' outer s, or in no orbital, as between the atoms. At the conduction-band bottom it is so large that the named shells are a poor description. Most metals' empty p shells aren't projected on, so their neighbours' counts and shares take in part of that weight."]}, "run_times": {"this_property": ["Our DFT code, r²SCAN single point with density of states (8 atoms, 108 k-points, 1,183-point k-mesh for the density of states): 4 s on 16 vCPUs (Intel Xeon)."]}}